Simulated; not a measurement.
{"formula": "ZnRh2Se4", "space_group": "Fd-3m", "property": "lattice thermal conductivity", "of": {"temperature_K": 600}, "method": {"name": "the phonons' Boltzmann equation with three-phonon, four-phonon and isotope scattering, and wave-like tunnelling between branches, on forces from r²SCAN", "program": "The DFT code, phono3py 4.13 and FourPhonon 1.3, with our own scripts for the force constants", "known_error": "In our test of r²SCAN near 300 K on 44 crystals that are bonded in three dimensions, it lay typically 13% above single crystals' measured values and 50% above polycrystals', and one in ten was off by a factor of 2."}, "notes": ["The crystal is taken as perfectly ordered, and any mixing of its elements on one kind of site, as in a solid solution, would usually lower the conductivity, and greatly if their masses differ widely.", "The conductivity is a mean over directions, for the perfect lattice as it is at 0 K, whether or not that survives to this temperature.", "The force constants were fitted to the forces in 44 randomly displaced supercells, with Born charges found by perturbation theory with r²SCAN.", "The strongest bonds set the cubic forces' share, which says little of a loosely held atom.", "The carriers' medians are weighted by the heat that each mode carries, and that of the free path needn't be the product of the other two. These medians follow whichever modes still carry the heat, so more scattering can raise them.", "Branches are counted from the lowest at each wavevector.", "The phonons' mesh has 729 wavevectors, and a listed mode's share of the heat is that of all its equivalent wavevectors together. The modes nearest Γ also stand for the longer waves that the mesh misses, so their shares, and those of the lowest frequencies, depend on the mesh.", "Tunnelling between branches is in the conductivity, and is left out of the shares of the heat and of the medians.", "Wavevectors q are in the reciprocal axes of the conventional cell."], "structure": {"origin_choice": 2, "cell": {"a": 10.454}, "sites": [["Zn", "8a", 0.125, 0.125, 0.125], ["Rh", "16d", 0.5, 0.5, 0.5], ["Se", "32e", 0.2623, 0.2623, 0.2623]], "relaxed_in": "r²SCAN", "starting_structure": "a calculated one, made by putting other elements into a structure from the Materials Project or the Crystallography Open Database and relaxing it with the learned potential PET-OMat"}, "values": {"conductivity_W_per_m_K": 6.7, "isotopically_pure_conductivity_W_per_m_K": 6.8, "conductivity_in_100_nm_grains_W_per_m_K": 3.8, "frequency_below_which_heat_is_carried_in_100_nm_grains_cm-1": {"50%": 59, "90%": 150}, "percent_of_heat_by_the_lowest_three_branches_in_100_nm_grains": 73, "lattice_thermal_diffusivity_mm2_per_s": 3.4, "isochoric_heat_capacity_MJ_per_m3_K": 2.0, "heat_carriers": {"median_free_path_nm": 61, "median_speed_km_per_s": 2.3, "median_lifetime_ps": 22, "percent_of_heat_capacity_that_carries_half_the_heat": 0.99}, "frequency_below_which_heat_is_carried_cm-1": {"50%": 46, "90%": 119}, "percent_of_heat_by_frequency_cm-1": {"0 to 20": 16, "20 to 40": 27, "40 to 60": 25, "60 to 80": 15, "80 to 100": 5, "100 to 120": 2, "120 to 140": 2, "140 to 160": 4, "over 160": 4}, "percent_of_heat_by_branch": {"1": 31, "2": 33, "3": 20, "4": 2, "5": 2, "6": 1, "7 to 42": 11}, "modes_that_carry_the_most_heat": [{"branch": 3, "at": "q = (1/9, 1/9, 1/9)", "equivalent_wavevectors": 8, "frequency_cm-1": 29, "speed_km_per_s": 4.7, "lifetime_ps": 56, "percent_of_heat": 5.5}, {"branch": 1, "at": "q = (1/9, 1/9, 1/9)", "equivalent_wavevectors": 8, "frequency_cm-1": 14, "speed_km_per_s": 2.3, "lifetime_ps": 210, "percent_of_heat": 4.9}, {"branch": 2, "at": "q = (1/9, 1/9, 1/9)", "equivalent_wavevectors": 8, "frequency_cm-1": 14, "speed_km_per_s": 2.3, "lifetime_ps": 210, "percent_of_heat": 4.9}, {"branch": 2, "at": "q = (1/3, 1/9, 1/9)", "equivalent_wavevectors": 24, "frequency_cm-1": 29, "speed_km_per_s": 2.4, "lifetime_ps": 60, "percent_of_heat": 3.3}, {"branch": 2, "at": "q = (2/9, 0, 0)", "equivalent_wavevectors": 6, "frequency_cm-1": 18, "speed_km_per_s": 2.5, "lifetime_ps": 160, "percent_of_heat": 3.2}, {"branch": 1, "at": "q = (2/9, 0, 0)", "equivalent_wavevectors": 6, "frequency_cm-1": 18, "speed_km_per_s": 2.5, "lifetime_ps": 160, "percent_of_heat": 3.2}, {"branch": 1, "at": "q = (1/3, 1/9, 1/9)", "equivalent_wavevectors": 24, "frequency_cm-1": 29, "speed_km_per_s": 2.5, "lifetime_ps": 52, "percent_of_heat": 3.2}, {"branch": 3, "at": "q = (2/9, 0, 0)", "equivalent_wavevectors": 6, "frequency_cm-1": 32, "speed_km_per_s": 4.4, "lifetime_ps": 44, "percent_of_heat": 2.7}], "heat_capacity_weighted_anharmonic_linewidth_percent_of_frequency": 1.6, "cubic_forces_at_classical_thermal_displacements_percent_of_harmonic": 22, "four_phonon_percent_of_heat_carrying_phonons_scattering": 9, "tunnelling_percent_of_conductivity": 4}, "ground_state": {"method": "r²SCAN", "program": "dft", "energy_above_hull_meV_per_atom": 5, "magnetic_order": "none"}, "notes_on_the_results": {"notes": ["The conductivity would be 10% higher without four-phonon scattering, and 1% lower in the relaxation-time approximation.", "Our own correction for the longest sound waves, which phono3py's mesh samples poorly, gives 12% of the conductivity.", "The grains' walls are taken to scatter every phonon. The conductivity in grains includes 0.26 W/(m K) of tunnelling, which was calculated again with the walls' scattering added to the modes' widths.", "Tunnelling isn't calculated again for the mean values without four-phonon scattering and with one isotope of each element, but is held at 0.26 W/(m K).", "By the fitted force constants, the lowest optical mode at Γ is 102 cm⁻¹, with 55% of its kinetic energy on Se and 45% on Rh; and the lowest mode of the waves that double the cell, at L, is 54 cm⁻¹, moving the atoms mostly across the wavevector, with 56% of its kinetic energy on Se and 35% on Rh. A mode can be low because its atoms are heavy, so these shares needn't show which atom is held most loosely.", "A separate calculation of its harmonic spectrum, by frozen waves, found no imaginary mode at its own wavevectors.", "The remaining notes are on the crystal's structure and ground state.", "At its size, the gap in r²SCAN is typically 20 to 40% too narrow, by our tests, and can be under half the real one."]}, "run_times": {"this_property": ["Drawing of randomly displaced supercells: 1 s on 4 vCPUs (Intel Xeon).", "r²SCAN single point, 48 runs: from 10 s (42 atoms, 9 k-points) to 41 s (70 atoms, 12 k-points) on 16 vCPUs, summing to 18 min.", "r²SCAN DFPT permittivity and Born charges with their ground state (14 atoms, 5×5×5 k-mesh, further k-points of its own for the field's response): 24 s on 16 vCPUs (AMD EPYC).", "phono3py and FourPhonon, phonon Boltzmann transport with three-phonon scattering and randomly sampled four-phonon processes, after a fit of force constants to given forces (14 atoms, 729 three-phonon q-points): 1.7 min on 16 vCPUs (AMD EPYC).", "Together these used 5.4 vCPU-hours."]}}